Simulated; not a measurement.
{"series": "Crystals in Pm-3m with 1 Mg and 3 X in the primitive cell (further candidates)", "what_changes": "the element X, and at times its site or the structure's type", "about": "These values are gathered from the members' own records, and the series may have further members that aren't given here. A pair of members is compared in the methods that have both. The methods disagree on it if two put it in opposite orders, each by more than any stated margin, and it's otherwise too close to tell if one is within that margin. Signs are counted likewise. A percentage is null where the mean size is within the margin. Agreement between methods doesn't show that they're right.", "quantities": [{"quantity": "the mean ρλ at 295 K, in 1e-16 Ω m²", "methods_and_checks": ["Plane-wave PAW DFT, on perfect crystals, each at its functional's own 0 K lattice."], "members": [{"member": "MgPd3 (space group Pm-3m)", "note": "In HSE06 the program warned of a possible lower state, with a gap or unpaired spins, though true metals can get that warning too. A search of the primitive cell found one 4 meV an atom lower, with moments of up to 0.16 µB. All other HSE06 values here are of the higher state. In HSE06 the lower one's mean ρλ is 9.69e-16 Ω m², or 1.05 times the higher one's. Hybrids tend to overstate metals' magnetism, and no finer mesh was tried, so the real crystal may have no such state.", "r²SCAN": 8.25, "PBEsol": 7.56, "RPBE": 8.49, "r²SCAN with spin–orbit coupling": 8.45, "LAK": 8.63, "TASK": 9.06, "HSE06": 9.25}, {"member": "MgAg3 (space group Pm-3m)", "r²SCAN": 8.6, "PBEsol": 8.57, "RPBE": 8.92, "r²SCAN with spin–orbit coupling": 8.64, "LAK": 8.62, "TASK": 8.69, "HSE06": 8.66}, {"member": "MgIn3 (space group Pm-3m)", "r²SCAN": 9.69, "PBEsol": 9.31, "RPBE": 9.84, "r²SCAN with spin–orbit coupling": 9.81, "LAK": 9.45, "TASK": 10.3, "HSE06": 9.44}], "agreement": {"margin": 0.05, "all methods": {"on_each_member's_sign": {"agree": 3, "disagree": 0}, "on_each_pair's_order": {"agree": 2, "disagree": 1}}, "PBEsol against r²SCAN": {"on_each_member's_sign": {"agree": 3, "disagree": 0}, "on_each_pair's_order": {"agree": 3, "disagree": 0}, "mean_difference": -0.367, "mean_absolute_difference_as_percent_of_the_mean_size": 4.1, "mean_absolute_difference_in_changes_between_members_as_percent_of_their_mean_size": 45.8}, "RPBE against r²SCAN": {"on_each_member's_sign": {"agree": 3, "disagree": 0}, "on_each_pair's_order": {"agree": 3, "disagree": 0}, "mean_difference": 0.237, "mean_absolute_difference_as_percent_of_the_mean_size": 2.7, "mean_absolute_difference_in_changes_between_members_as_percent_of_their_mean_size": 11.8}, "r²SCAN with spin–orbit coupling against r²SCAN": {"on_each_member's_sign": {"agree": 3, "disagree": 0}, "on_each_pair's_order": {"agree": 3, "disagree": 0}, "mean_difference": 0.12, "mean_absolute_difference_as_percent_of_the_mean_size": 1.4, "mean_absolute_difference_in_changes_between_members_as_percent_of_their_mean_size": 11.1}, "LAK against r²SCAN": {"on_each_member's_sign": {"agree": 3, "disagree": 0}, "on_each_pair's_order": {"agree": 2, "disagree": 0, "too_close_to_tell": 1}, "mean_difference": 0.0533, "mean_absolute_difference_as_percent_of_the_mean_size": 2.4, "mean_absolute_difference_in_changes_between_members_as_percent_of_their_mean_size": 43.1}, "TASK against r²SCAN": {"on_each_member's_sign": {"agree": 3, "disagree": 0}, "on_each_pair's_order": {"agree": 2, "disagree": 1}, "mean_difference": 0.503, "mean_absolute_difference_as_percent_of_the_mean_size": 5.7, "mean_absolute_difference_in_changes_between_members_as_percent_of_their_mean_size": 50.0}, "HSE06 against r²SCAN": {"on_each_member's_sign": {"agree": 3, "disagree": 0}, "on_each_pair's_order": {"agree": 2, "disagree": 1}, "mean_difference": 0.27, "mean_absolute_difference_as_percent_of_the_mean_size": 4.9, "mean_absolute_difference_in_changes_between_members_as_percent_of_their_mean_size": 86.8}}}, {"quantity": "the bulk's mean phonon-limited resistivity at 295 K, in µΩ cm", "methods_and_checks": ["Plane-wave PAW DFT, on perfect crystals, each at its functional's own 0 K lattice. The linearised Boltzmann equation was solved with harmonic phonons and their couplings from density-functional perturbation theory. It leaves out thermal expansion, anharmonicity, defects, and scattering by other electrons or by spins. A mean resistivity is that of the mean conductivity. A mean free path is the Fermi surface's ρλ over the resistivity, unless it's weighted by the current. This method missed its lab check. At room temperature the main method differed from the measured phonon-limited resistivities of 10 compounds by a factor of 1.6 on average (7 too low). Studies of one compound can differ by 70%. It differed from 16 less certain values, most of which include defects' resistance, by a factor of 1.9 on average (15 too low)."], "members": [{"member": "MgPd3 (space group Pm-3m)", "r²SCAN": 8.29, "PBEsol": 9.0, "RPBE": 9.36, "r²SCAN with spin–orbit coupling": 8.96}, {"member": "MgAg3 (space group Pm-3m)", "r²SCAN": 3.01, "PBEsol": 2.96, "RPBE": 3.27, "r²SCAN with spin–orbit coupling": 3.07}, {"member": "MgIn3 (space group Pm-3m)", "r²SCAN": 8.05, "PBEsol": 7.4, "RPBE": 9.49, "r²SCAN with spin–orbit coupling": 8.28}], "agreement": {"margin": 0.05, "all methods": {"on_each_member's_sign": {"agree": 3, "disagree": 0}, "on_each_pair's_order": {"agree": 2, "disagree": 1}}, "PBEsol against r²SCAN": {"on_each_member's_sign": {"agree": 3, "disagree": 0}, "on_each_pair's_order": {"agree": 3, "disagree": 0}, "mean_difference": 0.00333, "mean_absolute_difference_as_percent_of_the_mean_size": 7.3, "mean_absolute_difference_in_changes_between_members_as_percent_of_their_mean_size": 25.8}, "RPBE against r²SCAN": {"on_each_member's_sign": {"agree": 3, "disagree": 0}, "on_each_pair's_order": {"agree": 2, "disagree": 1}, "mean_difference": 0.923, "mean_absolute_difference_as_percent_of_the_mean_size": 14.3, "mean_absolute_difference_in_changes_between_members_as_percent_of_their_mean_size": 22.3}, "r²SCAN with spin–orbit coupling against r²SCAN": {"on_each_member's_sign": {"agree": 3, "disagree": 0}, "on_each_pair's_order": {"agree": 3, "disagree": 0}, "mean_difference": 0.32, "mean_absolute_difference_as_percent_of_the_mean_size": 5.0, "mean_absolute_difference_in_changes_between_members_as_percent_of_their_mean_size": 11.6}}}, {"quantity": "the mean resistivity of a 10 nm square line with diffuse walls at 295 K, in µΩ cm", "methods_and_checks": ["Plane-wave PAW DFT, on perfect crystals, each at its functional's own 0 K lattice. Each film or square line is a flawless single crystal at 295 K, with the bulk's bands, and with walls that are assumed to scatter every electron diffusely. Grain boundaries, liners, surface states and confinement are left out, so the narrowest widths only show that model's limit. It's solved in the relaxation-time approximation, in which each state takes the transport time of the nearest patch of the Fermi surface in the bulk's full Boltzmann solution for scattering by phonons. A mean is over 192 evenly spread orientations, as for long grains in series. This model passed its lab check on elemental metals' films. With diffuse faces the main method differed from 16 measured rises in resistivity of thin single-crystal films, of 6 elemental metals and nearly all from one laboratory, by 39% on average (12 too low), where our limit for passing is 50%, and gave about half of the one magnet's. It differed from 12 less certain values by a factor of 1.5 on average. An earlier study of this model missed a stricter limit on more films. Lines are unchecked. No compound has a firm check."], "members": [{"member": "MgPd3 (space group Pm-3m)", "r²SCAN": 18.3, "PBEsol": 18.1, "RPBE": 19.6, "r²SCAN with spin–orbit coupling": 19.1}, {"member": "MgAg3 (space group Pm-3m)", "r²SCAN": 11.6, "PBEsol": 11.5, "RPBE": 12.1, "r²SCAN with spin–orbit coupling": 11.7}, {"member": "MgIn3 (space group Pm-3m)", "r²SCAN": 17.4, "PBEsol": 16.4, "RPBE": 18.9, "r²SCAN with spin–orbit coupling": 17.8}], "agreement": {"margin": 0.2, "all methods": {"on_each_member's_sign": {"agree": 3, "disagree": 0}, "on_each_pair's_order": {"agree": 3, "disagree": 0}}, "PBEsol against r²SCAN": {"on_each_member's_sign": {"agree": 3, "disagree": 0}, "on_each_pair's_order": {"agree": 3, "disagree": 0}, "mean_difference": -0.433, "mean_absolute_difference_as_percent_of_the_mean_size": 2.7, "mean_absolute_difference_in_changes_between_members_as_percent_of_their_mean_size": 13.4}, "RPBE against r²SCAN": {"on_each_member's_sign": {"agree": 3, "disagree": 0}, "on_each_pair's_order": {"agree": 3, "disagree": 0}, "mean_difference": 1.1, "mean_absolute_difference_as_percent_of_the_mean_size": 7.0, "mean_absolute_difference_in_changes_between_members_as_percent_of_their_mean_size": 14.9}, "r²SCAN with spin–orbit coupling against r²SCAN": {"on_each_member's_sign": {"agree": 3, "disagree": 0}, "on_each_pair's_order": {"agree": 3, "disagree": 0}, "mean_difference": 0.433, "mean_absolute_difference_as_percent_of_the_mean_size": 2.7, "mean_absolute_difference_in_changes_between_members_as_percent_of_their_mean_size": 10.4}}}]}